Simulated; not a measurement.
{"formula": "Cs2RbPuCl6", "space_group": "P2_1/c", "property": "relaxed structure and formation energy", "method": {"name": "r²SCAN+rVV10", "program": "dft", "known_error": "On compounds of Pa to Cm in our tests, with or without rVV10, it missed over 50 measured formation enthalpies by 0.07 to 0.08 eV per atom and 147 volumes by 2.2% on average."}, "notes": ["A learned potential took the relaxation's first steps, and DFT finished it. No distortion of lower symmetry was looked for, except any that an order of spins or orbitals brings, so the crystal may be unstable against one.", "The values with spin–orbit coupling rest on a further run, with no atom moved and the spins started along c. All the others leave it out. With Pa to Cm we haven't tested the coupling's effect on the formation energy against measurement, and it can differ much between functionals and between programs.", "The hull is built from a list of measured and predicted phases of these elements, in the same method. Most of those were relaxed by a learned potential and then loosely by DFT, which in a few left the potential's cell as it was.", "In our tests the cohesive energies of Th to Cm missed by up to 1 eV per atom.", "The density takes Pu's mass number as 244.", "A label such as Cl1 counts that element's sites, in the structure's order.", "The formation energy is relative to bcc Cs, bcc Rb, distorted δ-Pu (not its usual form, antiferromagnetic in r²SCAN+rVV10, unlike the real metal) and Cl₂ molecules.", "A partly filled 5f shell has several states in r²SCAN, and a calculation can end in one that is up to 0.1 eV per atom above the lowest, with another gap and another ranking of the magnetic orders.", "The moments on plutonium are the spins alone, without the orbital moment, which opposes the spin and is usually as large or larger. The real moments on plutonium, and their order, may be quite different, or they may vanish. With five 5f electrons plutonium's real moment is about 1 μB at most, and with six it is zero, so a larger spin here doesn't mean a larger real moment.", "Plutonium has no stable isotope, so this crystal is radioactive.", "With spin–orbit coupling a gap in r²SCAN+rVV10 is usually too narrow, so it needn't be nearer the real one than the gap without.", "r²SCAN+rVV10 can choose the wrong magnetic order, or give one to a crystal that really has none."], "caution": "Some of these results are doubtful; see the notes after them.", "values": {"formation_energy_eV_per_atom": -2.426, "energy_above_hull_meV_per_atom": 23, "cohesive_energy_eV_per_atom": 3.82, "band_gap_eV": 1.15, "gap_is_direct": true, "least_direct_gap_eV": 1.15, "density_g_per_cm3": 3.69, "volume_Å3_per_atom": 36.33, "magnetic_order": "ferromagnetic", "kind_of_order_is_decided_in_this_method": false, "net_moment_μB_per_formula_unit": 5.0, "formation_energy_with_spin_orbit_eV_per_atom": -2.416, "band_gap_with_spin_orbit_eV": 0.99, "dimensions_of_bonding": 3, "is_polar": false, "nearest_neighbours_Å": {"Pu–Cl": 2.71, "Rb–Cl": 3.14, "Cs–Cl": 3.44}, "neighbours": {"Cs": "8 Cl at 3.44 to 3.91 Å [1 more Cl at 4.35 Å]", "Rb": "6 Cl (2 at 3.14, 2 at 3.18 and 2 at 3.19 Å) [RbCl₆ octahedron, angles 85 to 95°]", "Pu": "6 Cl (2 at 2.71, 2 at 2.72 and 2 at 2.73 Å) [PuCl₆ octahedron]", "Cl1": "1 Pu at 2.73 Å, 1 Rb at 3.14 Å and 2 Cs at 3.46 and 3.47 Å", "Cl2": "1 Pu at 2.71 Å, 1 Rb at 3.19 Å and 3 Cs (1 at 3.44, 1 at 3.77 and 1 at 3.85 Å)", "Cl3": "1 Pu at 2.72 Å, 1 Rb at 3.18 Å and 3 Cs (1 at 3.51, 1 at 3.74 and 1 at 3.91 Å)"}, "lowest_mixture_of_other_formulas": [{"formula": "Cs3PuCl6", "space_group": "C2/c", "share_of_atoms": 0.5, "formation_energy_eV_per_atom": -2.456, "structure_is_by_analogy": true}, {"formula": "Rb2PuCl5", "space_group": "Pnma", "share_of_atoms": 0.4, "formation_energy_eV_per_atom": -2.468, "structure_is_from": "the Materials Project"}, {"formula": "CsCl", "space_group": "Pm-3m", "share_of_atoms": 0.1, "formation_energy_eV_per_atom": -2.341, "structure_is_from": "the Materials Project"}], "energy_above_that_mixture_meV_per_atom": 23}, "structure": {"cell": {"a": 7.632, "b": 8.347, "c": 13.798, "beta": 124.23}, "sites": [["Cs", "4e", 0.2787, 0.0723, 0.7515], ["Rb", "2a", 0, 0, 0], ["Pu", "2d", 0.5, 0, 0.5], ["Cl", "4e", 0.1818, 0.0264, 0.268], ["Cl", "4e", 0.2464, 0.6721, 0.0409], ["Cl", "4e", 0.38, 0.2206, 0.0476]], "relaxed_in": "r²SCAN+rVV10", "before_relaxation": {"source": "a calculated one from the Alexandria database", "space_group": "P2_1/c", "cell": {"a": 8.029, "b": 8.432, "c": 14.032, "beta": 124.86}, "sites": [["Cs", "4e", 0.2699, 0.0596, 0.7508], ["Rb", "2a", 0, 0, 0], ["Pu", "2d", 0.5, 0, 0.5], ["Cl", "4e", 0.1798, 0.0373, 0.2738], ["Cl", "4e", 0.2752, 0.6839, 0.0472], ["Cl", "4e", 0.3762, 0.2299, 0.0514]]}}, "notes_on_the_results": {"notes": ["The lowest orders that were compared lie within 1 meV per magnetic atom of each other, so in this method the crystal would order only below about 10 K, if at all, unless other pairs of spins couple more strongly.", "Another structure of this formula, one built by analogy with a form of Cs₂RbCeCl₆, in space group Fm-3m, lies 36 meV per atom above the crystal.", "The magnetic order is undecided, since the lowest states are too close to rank with confidence.", "The band gap is direct, at the zone-boundary point k = (0, 0.5, 0.5). Both edges of the gap belong to the majority spin. The valence bands are as high at Γ, to within 0.01 eV. r²SCAN puts the filled 5f levels of plutonium too high and the empty ones too low, so the real gap may be much wider than r²SCAN's, as it was by 1.5 to 2 eV in our tests of three dioxides. Here k is in the reciprocal axes of the conventional cell."]}, "run_times": {"relaxation_and_ground_state": ["The learned potential PET-OMat, first guess at the structure, which DFT may not use (20 atoms): 9 s on 4 vCPUs (AMD EPYC).", "r²SCAN+rVV10 single point, 11 runs (spin-polarised): from 64 s (20 atoms, 12 k-points, light settings) to 6.4 min (80 atoms, 4 k-points, light settings) on 16 vCPUs, summing to 23 min.", "r²SCAN+rVV10 relaxation, 5 runs (spin-polarised): from 2.8 min (20 atoms, 64 k-points, 2 steps) to 16 min (40 atoms, 32 k-points, 2 steps) on 16 vCPUs, summing to 32 min.", "r²SCAN+rVV10 single point with band energies, 3 runs (20 atoms, spin-polarised): from 1.8 min (64 k-points, bands at 21 k-points) to 3.7 min (12 k-points, bands at 16 k-points) on 16 vCPUs, summing to 8.4 min.", "r²SCAN+rVV10+SOC single point with band energies, 2 runs (20 atoms, 12 k-points): 17 min (bands at 16 k-points) and 28 min (with a search for the band edges over many further k-points) on 16 vCPUs (Intel Xeon).", "Together these used 29 vCPU-hours."]}}